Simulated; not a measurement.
{"formula": "CsCuZrTeS2", "space_group": "Cmcm", "property": "Bader charges", "method": {"name": "r²SCAN+rVV10, with Bader's analysis of the density", "program": "our DFT code", "known_error": "In our tests on over 100 crystals, our DFT code's and VASP's mean charges of an element differed by 0.01 e in the median, and by about 0.3 e at most, in perchlorates, where our DFT code's match a calculation with all the electrons."}, "notes": ["A Bader charge is not an oxidation state: in a salt it's usually smaller, and in an alloy it also counts how the atoms share the space.", "Our own script averages the atoms' charges, and gives any maximum of the density on a bond between two like atoms of a non-metal or metalloid to those atoms.", "Electrons between the atoms, as in an electride, count as an atom's unless the density has a maximum there.", "The values leave out spin–orbit coupling.", "The remaining notes are on the crystal's structure and ground state.", "r²SCAN+rVV10 puts Cu's and Ag's filled d levels too high, so such a compound's gap is typically 0.6 to 1.1 eV too narrow, and can close."], "values": {"mean_charges_e": {"Cs": 0.8, "Cu": 0.3, "Zr": 2.05, "Te": -0.83, "S": -1.16}, "mean_basin_volumes_Å3": {"Cs": 37.3, "Cu": 13.7, "Zr": 13.4, "Te": 37.4, "S": 30.2}}, "structure": {"cell": {"a": 3.852, "b": 16.588, "c": 10.397}, "sites": [["Cs", "4c", 0, 0.2255, 0.25], ["Cu", "4c", 0, 0.5237, 0.25], ["Zr", "4a", 0, 0, 0], ["Te", "4c", 0, 0.9191, 0.25], ["S", "8f", 0, 0.403, 0.5653]], "relaxed_in": "r²SCAN+rVV10", "starting_structure": "a calculated one from the Open Quantum Materials Database"}, "ground_state": {"method": "r²SCAN+rVV10", "program": "our DFT code", "energy_above_hull_meV_per_atom": 44, "magnetic_order": "none"}, "notes_on_the_results": {"notes": ["The basins leave out 2% of the cell, where the density is under 0.001 electrons per bohr³."]}, "run_times": {"this_property": ["Our DFT code, r²SCAN+rVV10 single point with Bader charges (12 atoms, 270 k-points): 29 s on 16 vCPUs (Intel Xeon)."]}}